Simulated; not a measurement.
{"formula": "SeO2", "space_group": "P4_2/mbc", "property": "relaxed structure and ground state", "method": {"name": "revPBE+D3", "program": "dft", "in_general": "The crystal is relaxed with density functional theory in a plane-wave PAW code, using revPBE+D3, with spin. That is revPBE, a GGA functional, with the D3(BJ) correction for dispersion forces. DFT starts from a learned potential's guess (PET-MAD or PET-OMat) where that lies near the starting structure, and from the starting structure too where the guess goes far. A few collinear magnetic orders are tried wherever a moment survives, and the relaxation keeps the starting symmetry unless such an order lowers it. All this is at 0 K, for perfectly ordered crystals, without zero-point energy, spin–orbit coupling or a Hubbard U."}, "values": {"volume_Å3_per_atom": 15.12, "density_g_per_cm3": 4.06, "formation_energy_eV_per_atom": -0.635, "band_gap_eV": 3.38, "least_direct_gap_eV": 3.77, "magnetic_order": "none"}, "structure": {"cell": {"a": 8.395, "c": 5.151}, "sites": [["Se", "8h", 0.1312, 0.2119, 0], ["O", "8g", 0.3676, 0.8676, 0.25], ["O", "8h", 0.0612, 0.8265, 0]], "relaxed_in": "revPBE+D3", "starting_structure": "a measured one from the Crystallography Open Database", "before_relaxation": {"space_group": "P4_2/mbc", "cell": {"a": 8.362, "c": 5.061}, "sites": [["Se", "8h", 0.1337, 0.2102, 0], ["O", "8g", 0.362, 0.862, 0.25], ["O", "8h", 0.0571, 0.8249, 0]]}}, "measured": ["Measured at 286 K: a = 8.362 Å and c = 5.061 Å (Ståhl et al., Zeitschrift für Kristallographie 202, 99, 1992; COD 9008418). The relaxed volume is 2.6% larger. In the measured cell, the relaxed fractional coordinates put every atom within 0.07 Å of its measured place."], "notes_on_the_results": {"notes": ["Relaxed SeO₂: space group P4_2/mbc, 24 atoms in the primitive cell, 15.12 Å³ per atom, 4.06 g/cm³", "Neighbours: Se has 3 O (1 at 1.65 and 2 at 1.83 Å) [SeO₃ trigonal pyramid]. O1 has 2 Se at 1.83 Å (120° apart). O2 has 1 Se at 1.65 Å.", "The strongest bonds, judged by their lengths, form chains, and the shortest contact between those is Se–O at 2.76 Å.", "Formation energy: −0.635 eV per atom, from trigonal Se (space group P3_121) and O₂ molecules.", "Magnetism: no moments survive from a start with parallel spins.", "Band gap (revPBE+D3): 3.38 eV, indirect, from Z to M. The least direct gap is 3.77 eV, at a point near k = (0.28, 0.28, 0). Here k is in the reciprocal axes of the conventional cell."]}, "run_times": {"this_calculation": ["revPBE+D3 single point (24 atoms, 24 k-points, spin-polarised): 15 s on 4 vCPUs (AMD EPYC).", "revPBE+D3 relaxation (24 atoms, 24 k-points, 10 steps): 25 s on 4 vCPUs (AMD EPYC).", "revPBE+D3 relaxation (24 atoms, 175 k-points, 2 steps): 6 s on 16 vCPUs (AMD EPYC).", "revPBE+D3 single point with band energies, 2 runs (24 atoms, 24 k-points): 14 s (bands at 14 k-points) and 23 s (bands at 40 k-points) on 4 vCPUs (AMD EPYC).", "s-dftd3, D3 dispersion energies at several volumes (24 atoms): 1 s on 4 vCPUs (AMD EPYC).", "Together these used 6.8 vCPU-minutes."]}}